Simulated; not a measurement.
{"series": "desorption of a group V dimer, as the top layers change (reaction: 2 As (top layer) → As₂(g) + a dimer vacancy; crystal: Si; face: (001)-2×1; cover of the other sites: none; strain: strained by +3.0% in its plane; at the two atoms of one dimer (bare As and bare As))", "what_changes": "the top layers", "about": "These values are gathered from the members' own records, and the series may have further members that aren't given here. A pair of members is compared in the methods that have both. The methods disagree on it if two put it in opposite orders, each by more than any stated margin, and it's otherwise too close to tell if one is within that margin. Signs are counted likewise. A percentage is null where the mean size is within the margin. Agreement between methods doesn't show that they're right.", "quantities": [{"quantity": "the largest rise on the whole way from the reactants to the products, any desorption included, in eV", "methods_and_checks": ["Plane-wave PAW DFT on slabs in the DFT code, with no zero-point terms. A learned potential proposed the structures, r²SCAN+rVV10 converged them, and any other method is a single point on those. This sort of step hasn't been checked against measurements. Where 17 of our saddles' energies from the gas were set against experiments, mostly for small molecules on silicon and metals, r²SCAN+rVV10 was off by 0.38 eV on average (70% of their mean size), and too low in 16. On the same structures the error was 0.30 eV (55%) in rev-vdW-DF2, 0.28 eV (51%) in RPBE. RPBE has no dispersion term, so can put a state that dispersion binds, as it does a large adsorbed molecule, far too high. The methods' agreement is therefore also counted without it."], "members": [{"member": "one whole layer of the element that leaves", "note": "No saddle was found. Its own record lists a doubt.", "r²SCAN+rVV10": 6.16, "HSE06-D3(BJ)": 6.55, "rev-vdW-DF2": 6.02, "RPBE": 5.26}, {"member": "the crystal's own", "note": "No saddle was found.", "r²SCAN+rVV10": 5.36, "HSE06-D3(BJ)": 5.66, "rev-vdW-DF2": 4.86, "RPBE": 4.18}], "agreement": {"margin": 0.03, "all methods but RPBE": {"on_each_member's_sign": {"agree": 2, "disagree": 0}, "on_each_pair's_order": {"agree": 1, "disagree": 0}}, "all methods": {"on_each_member's_sign": {"agree": 2, "disagree": 0}, "on_each_pair's_order": {"agree": 1, "disagree": 0}}, "HSE06-D3(BJ) against r²SCAN+rVV10": {"on_each_member's_sign": {"agree": 2, "disagree": 0}, "on_each_pair's_order": {"agree": 1, "disagree": 0}, "mean_difference": 0.345, "mean_absolute_difference_as_percent_of_the_mean_size": 6.0, "mean_absolute_difference_in_changes_between_members_as_percent_of_their_mean_size": 11.2}, "rev-vdW-DF2 against r²SCAN+rVV10": {"on_each_member's_sign": {"agree": 2, "disagree": 0}, "on_each_pair's_order": {"agree": 1, "disagree": 0}, "mean_difference": -0.32, "mean_absolute_difference_as_percent_of_the_mean_size": 5.6, "mean_absolute_difference_in_changes_between_members_as_percent_of_their_mean_size": 45.0}, "RPBE against r²SCAN+rVV10": {"on_each_member's_sign": {"agree": 2, "disagree": 0}, "on_each_pair's_order": {"agree": 1, "disagree": 0}, "mean_difference": -1.04, "mean_absolute_difference_as_percent_of_the_mean_size": 18.1, "mean_absolute_difference_in_changes_between_members_as_percent_of_their_mean_size": 35.0}}}, {"quantity": "the reaction energy, in eV", "methods_and_checks": ["Plane-wave PAW DFT on slabs in the DFT code, with no zero-point terms. A learned potential proposed the structures, r²SCAN+rVV10 converged them, and any other method is a single point on those. This sort of step hasn't been checked against measurements. Where 17 of our saddles' energies from the gas were set against experiments, mostly for small molecules on silicon and metals, r²SCAN+rVV10 was off by 0.38 eV on average (70% of their mean size), and too low in 16. On the same structures the error was 0.30 eV (55%) in rev-vdW-DF2, 0.28 eV (51%) in RPBE. RPBE has no dispersion term, so can put a state that dispersion binds, as it does a large adsorbed molecule, far too high. The methods' agreement is therefore also counted without it."], "members": [{"member": "one whole layer of the element that leaves", "note": "Its own record lists a doubt.", "r²SCAN+rVV10": 6.16, "HSE06-D3(BJ)": 6.55, "rev-vdW-DF2": 6.02, "RPBE": 5.26}, {"member": "the crystal's own", "r²SCAN+rVV10": 5.34, "HSE06-D3(BJ)": 5.66, "rev-vdW-DF2": 4.86, "RPBE": 4.18}], "agreement": {"margin": 0.03, "all methods but RPBE": {"on_each_member's_sign": {"agree": 2, "disagree": 0}, "on_each_pair's_order": {"agree": 1, "disagree": 0}}, "all methods": {"on_each_member's_sign": {"agree": 2, "disagree": 0}, "on_each_pair's_order": {"agree": 1, "disagree": 0}}, "HSE06-D3(BJ) against r²SCAN+rVV10": {"on_each_member's_sign": {"agree": 2, "disagree": 0}, "on_each_pair's_order": {"agree": 1, "disagree": 0}, "mean_difference": 0.355, "mean_absolute_difference_as_percent_of_the_mean_size": 6.2, "mean_absolute_difference_in_changes_between_members_as_percent_of_their_mean_size": 8.5}, "rev-vdW-DF2 against r²SCAN+rVV10": {"on_each_member's_sign": {"agree": 2, "disagree": 0}, "on_each_pair's_order": {"agree": 1, "disagree": 0}, "mean_difference": -0.31, "mean_absolute_difference_as_percent_of_the_mean_size": 5.4, "mean_absolute_difference_in_changes_between_members_as_percent_of_their_mean_size": 41.5}, "RPBE against r²SCAN+rVV10": {"on_each_member's_sign": {"agree": 2, "disagree": 0}, "on_each_pair's_order": {"agree": 1, "disagree": 0}, "mean_difference": -1.03, "mean_absolute_difference_as_percent_of_the_mean_size": 17.9, "mean_absolute_difference_in_changes_between_members_as_percent_of_their_mean_size": 31.7}}}]}